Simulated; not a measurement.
{"formula": "TaNb6Co6", "space_group": "R-3m", "property": "a calculation that gave no result", "of": {"calculation": "small strains"}, "method": {"name": "small strains, for the crystal as relaxed in r²SCAN", "program": "The DFT code for the ground state"}, "notes": ["The remaining notes are on the crystal's structure and ground state.", "r²SCAN puts the magnetic metals Cr, Fe and Co too low in energy beside many of their compounds, so one that has been made can seem unstable, most of all where that element is among its competing phases.", "r²SCAN can give a metal moments that are too large, or that the real one lacks, and can choose the wrong order."], "caution": "The crystal's structure or ground state is in some doubt; see the notes after the results.", "structure": {"cell": {"a": 4.973, "c": 26.004}, "sites": [["Ta", "3a", 0, 0, 0], ["Nb", "6c", 0, 0, 0.1656], ["Nb", "6c", 0, 0, 0.3468], ["Nb", "6c", 0, 0, 0.4505], ["Co", "18h", 0.1623, 0.8377, 0.745]], "relaxed_in": "r²SCAN", "starting_structure": "a calculated one from the Open Quantum Materials Database"}, "ground_state": {"method": "r²SCAN", "program": "dft", "energy_above_hull_meV_per_atom": 34, "magnetic_order": "antiferromagnetic"}, "notes_on_the_results": {"notes": ["A strained cell's electrons did not reach self-consistency.", "The remaining notes are on the crystal's structure and ground state.", "In its magnetic order, a distortion strains the crystal by up to 0.4%, which is averaged out in the structure that is given."]}, "run_times": {"this_calculation": ["r²SCAN relaxation in a fixed cell for the elastic constants, 5 runs (26 atoms, 270 k-points, spin-polarised): from 3.0 min (4 steps) to 8.6 min (5 steps) on 16 vCPUs (Intel Xeon), summing to 27 min.", "r²SCAN relaxation in a fixed cell for the elastic constants, with its SCF unconverged, 7 runs (26 atoms, 270 k-points, spin-polarised): 34 min to 1.7 h each on 16 vCPUs (Intel Xeon), summing to 7.1 h.", "Together these used 121 vCPU-hours."]}}